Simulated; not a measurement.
{"material": "amorphous ZrSiO₄", "defect": "interstitial Na", "method": "These results are calculated by density functional theory, in the hybrid HSE06 unless a key names another functional. The film is modelled by 6 periodic cells, with no surface, which were chosen from 8 for a low energy, a wide gap and few dangling bonds. First the learned potential PET-MAD-S 1.6 quenched them from the melt at about 70 K/ps, with springs to keep hot anions from pairing. r²SCAN then aged each by keeping whichever of over 100 local disturbances lowered it, and r²SCAN+rVV10 relaxed it to zero stress. Plain r²SCAN then relaxed its atoms once more. Each site is a random hollow of a cell. The film only relaxes about the defect, and isn't melted or annealed with it, so an impurity that was there during growth may be bonded otherwise. The search can move the defect by a bond or more, and to another place at each charge. Our plane-wave PAW DFT code relaxed each charge at fixed volume and spin, first in r²SCAN (500 eV) from distorted starts and from the neighbouring charges' structures, and then in HSE06 (450 eV) from the best of those, at Γ. Spin–orbit coupling and zero-point motion are left out. Charged cells have Kumagai and Oba's correction, and vertical levels that of Gake et al., both in our own code, with the film's dielectric constants from perturbation theory in r²SCAN, at Γ in one to three of its cells.", "known_error": "In our tests, mostly on vacancies, H and main-group guests in oxides and nitrides, a site's thermodynamic level in HSE06 moved by 0.05 eV in VASP at the same structures (root mean square), by 0.2 in a cell four times as large, and by 0.2 with 60% more starts, which moved a mean of six sites by 0.1. Most hardly moved, and a few by 1 eV or more. Those starts moved HSE06's vertical levels by 0.4 eV, and formation energies in both HSE06 and r²SCAN by 0.2, apart from two sites in Si₃N₄. Where we compared them, HSE06's gaps of such cells lay from about 1.5 eV under measured ones (SiO₂ and AlN) to about 1 over (Nb₂O₅), so whether a level near an edge is in a real film's gap isn't settled.", "check_against_measurements": "In HSE06, eleven vertical levels in amorphous oxides were 0.9 eV from measured absorption, photoemission and detrapping energies (root mean square), which misses our bar of 0.6, though an absorption also has the attraction that these leave out. The error in a change was 1.2 eV, against 2.1 for predicting none. HSE06's thermodynamic levels in two silicate glasses failed against redox potentials in melts: under 80% of pairs were in order, and changes were worse than predicting none. A melt compensates each charge and these cells don't, and the errors follow the defect's charge, by about 1 eV for each unit.", "definitions": "A level is the Fermi level at which two relaxed charges are equal in energy, whatever barrier lies between them. A vertical level keeps the atoms of its first charge, and has no attraction between electron and hole. Each method's edges are its own highest filled and lowest empty levels of the same cell with nothing added. They can be tail states, and they and the film's own traps can lie on the miscoordinated atoms that a fast quench leaves. U is the level at which a charge gains an electron less that at which it loses one. It is given only at sites where every carrier is on or beside the defect, and the spin on the Na changes in both steps with no bond between anions made or broken, so its mean needn't be the difference of the mean levels. A carrier counts as spread if under about half of it lies in a sphere of 15 atoms' volume. So small a cell can't hold a shallow, hydrogen-like state. A state with no unpaired electron is spin-restricted. Each method has its own state of each charge, which is the lowest that it found, except that one with a spread carrier has to be 0.7 eV lower to count, and one with a carrier trapped elsewhere 0.5 eV. Charges that weren't tried can be lower, as the film itself can trap further carriers. A bond is any contact within 0.45 Å of the covalent radii's sum that no third atom bridges at over 80°. Formation energies have the Fermi level at the method's own valence edge, and exchange atoms with bcc Na. They leave out what the glass itself gained, where undoing the defect shows a gain. If the Na held all the change, its formal valence would be the charge. An atom's spin or share is that in its Voronoi cell.", "charges_tried": ["+1", "0"], "site": "1 of 6", "place_angstrom": [6.49, 4.09, 3.79], "the_host_cells_atoms_by_number_of_bonds_in_r2scan": {"O": {"2": 33, "3": 36, "4": 3}, "Si": {"4": 18}, "Zr": {"5": 2, "6": 8, "7": 8}}, "structure_before_relaxing_made_from_the_r2scan_host": {"lattice_angstrom": [[11.084, 0.265, -0.068], [0.266, 10.973, -0.042], [-0.077, -0.032, 11.637]], "positions_angstrom": {"O1": [9.82, 7.13, 3.69], "O2": [6.81, 10.39, -0.11], "O3": [0.65, 6.3, 7.88], "O4": [3.04, 5.74, 3.39], "O5": [5.1, 5.88, 1.93], "O6": [3.77, 9.4, 2.96], "O7": [9.84, 10.8, 1.28], "O8": [6.15, 8.23, 4.03], "O9": [10.54, 1.87, 10.4], "O10": [9.14, 4.56, 3.2], "O11": [3.61, 0.54, 6.44], "O12": [2.41, 5.33, 5.92], "O13": [9.44, 2.36, 5.81], "O14": [3.63, 9.75, 8.67], "O15": [0.62, 1.64, 1.38], "O16": [1.26, 1.11, 7.42], "O17": [5.19, 9.36, 6.3], "O18": [3.4, 1.99, 8.78], "O19": [8.19, 1.02, 10.53], "O20": [6.31, 7.93, 1.06], "O21": [9.7, 0.48, 8.25], "O22": [0.41, 2.14, 4.1], "O23": [9.75, 4.09, 0.67], "O24": [5.47, 8.5, 10.26], "O25": [9.22, 1.44, 3.34], "O26": [6.6, 11.03, 8.93], "O27": [5.15, 2.72, 3.49], "O28": [2.81, 7.47, 1.52], "O29": [5.91, 5.91, 10.99], "O30": [4.7, 3.52, 0.77], "O31": [2.58, 11.62, 3.25], "O32": [2.23, 10.15, 1.15], "O33": [3.21, 5.61, 11.14], "O34": [-0.2, 10.83, 5.17], "O35": [10.44, 7.26, 10.0], "O36": [5.66, 1.77, 10.92], "O37": [8.77, 8.61, 8.5], "O38": [7.02, 0.33, 2.56], "O39": [8.23, 7.01, 6.43], "O40": [6.8, 1.05, 5.56], "O41": [7.72, 5.67, 1.35], "O42": [0.64, 8.27, 0.5], "O43": [2.64, 7.86, 10.18], "O44": [11.5, 5.07, 9.98], "O45": [0.98, 8.96, 3.02], "O46": [5.12, 11.03, 4.19], "O47": [3.79, 7.74, 5.06], "O48": [10.28, 8.83, 6.35], "O49": [7.5, 3.05, 1.66], "O50": [4.28, 0.6, 1.42], "O51": [0.59, 4.91, 3.74], "O52": [8.47, 2.7, 8.61], "O53": [1.67, 10.47, 10.31], "O54": [1.19, 5.09, 0.95], "O55": [7.66, 9.38, 6.22], "O56": [7.71, 4.5, 6.45], "O57": [4.53, 4.56, 9.02], "O58": [5.95, 7.52, 7.99], "O59": [5.62, 3.04, 6.74], "O60": [8.12, 8.2, 10.94], "O61": [3.11, 2.89, 6.31], "O62": [2.38, 3.17, 2.58], "O63": [5.27, 5.6, 5.72], "O64": [3.52, 6.6, 7.83], "O65": [8.94, 9.84, 3.62], "O66": [9.41, 5.48, 8.22], "O67": [10.05, 5.34, 5.6], "O68": [1.21, 8.91, 8.28], "O69": [1.12, 7.1, 4.92], "O70": [1.86, 9.39, 5.95], "O71": [2.33, 3.05, 11.3], "O72": [10.15, 9.88, 10.37], "Si73": [9.38, 8.56, 10.0], "Si74": [1.81, 5.68, 4.46], "Si75": [3.42, 10.78, 2.12], "Si76": [9.24, 1.53, 9.41], "Si77": [8.89, 5.51, 6.68], "Si78": [2.78, 1.64, 7.34], "Si79": [8.79, 8.51, 6.91], "Si80": [10.12, 5.56, 3.99], "Si81": [6.32, 6.26, 0.89], "Si82": [6.64, 0.58, 10.47], "Si83": [10.74, 6.03, 8.91], "Si84": [1.71, 8.65, 1.64], "Si85": [10.19, 1.62, 4.61], "Si86": [8.52, 4.29, 1.71], "Si87": [2.29, 9.29, 9.44], "Si88": [1.38, 1.95, 2.82], "Si89": [8.92, 11.12, 2.53], "Si90": [6.65, 8.75, 11.36], "Zr91": [0.4, 3.31, -0.05], "Zr92": [5.95, 7.39, 5.97], "Zr93": [6.93, 10.21, 4.43], "Zr94": [1.34, 6.52, 11.27], "Zr95": [3.6, 9.84, 5.12], "Zr96": [5.77, 2.05, 1.76], "Zr97": [4.45, 6.58, 9.76], "Zr98": [10.69, 8.82, 4.27], "Zr99": [4.88, 1.88, 5.24], "Zr100": [4.35, 7.42, 3.09], "Zr101": [1.96, 7.36, 6.81], "Zr102": [3.2, 4.63, 1.51], "Zr103": [4.08, 3.05, 10.37], "Zr104": [0.37, 10.51, 7.14], "Zr105": [11.0, 0.06, 11.61], "Zr106": [4.13, 4.61, 6.97], "Zr107": [7.69, 2.56, 6.78], "Zr108": [5.52, 9.49, 8.31], "Na109": [6.49, 4.09, 3.79]}}, "gap_in_hse06_ev": 5.65, "gap_in_r2scan_ev": 4.43, "levels": [{"charges": "+1/0", "above_valence_edge_in_hse06_ev": 4.93, "below_conduction_edge_in_hse06_ev": 0.72, "above_valence_edge_in_r2scan_ev": 4.04, "notes_on_hse06": ["Here a carrier lies mainly on the film's atoms beyond the defect's first neighbours at charge 0, in a trap that the film has anyway or that the defect made."]}], "gained_by_the_glass_itself_in_r2scan_ev": 0.02, "states_in_hse06": [{"charge": "+1", "unpaired_electrons": 0, "lowest_of_the_charges_tried_at_fermi_levels": "below 4.93 eV", "formation_energy_in_r2scan_ev": -4.96, "correction_included_in_hse06_ev": 0.27, "bonds_of_the_added_Na": "O at 2.36, O at 2.37, O at 2.50, O at 2.54, O at 2.72 Å", "unpaired_electrons_tried_in_either_method": [0], "starts": {"HSE06": 2, "r²SCAN": 9}, "largest_force_ev_per_angstrom": 0.021, "relaxed_positions_of_atoms_that_moved_over_0.15_angstrom": {"O8": [6.09, 8.24, 4.17], "O10": [9.05, 4.69, 3.22], "O14": [3.73, 9.93, 8.92], "O17": [4.79, 9.21, 6.56], "O42": [0.72, 8.16, 0.42], "O46": [5.14, 10.93, 4.32], "O48": [10.09, 8.92, 6.37], "O49": [7.42, 3.18, 1.78], "O55": [7.38, 9.36, 6.35], "O56": [7.74, 4.46, 6.3], "O64": [3.66, 6.6, 7.66], "O68": [1.39, 8.97, 8.17], "O70": [1.69, 9.33, 5.79], "Si79": [8.63, 8.52, 6.94], "Zr92": [5.69, 7.41, 6.1], "Na109": [6.66, 4.49, 4.04]}}, {"charge": "0", "unpaired_electrons": 1, "carriers": "some trapped elsewhere in the film", "lowest_of_the_charges_tried_at_fermi_levels": "above 4.93 eV", "formation_energy_in_r2scan_ev": -0.92, "bonds_of_the_added_Na": "O at 2.34, O at 2.37, O at 2.57, O at 2.60, O at 2.65, O at 2.70 Å", "atoms_with_most_spin": [{"atom": "Zr101", "spin": 0.45, "from_the_added_atom_angstrom": 6.1, "bonds": "O at 2.09, O at 2.10, O at 2.22, O at 2.25, O at 2.29, O at 2.31, O at 2.32 Å"}, {"atom": "Zr95", "spin": 0.21, "from_the_added_atom_angstrom": 6.2, "bonds": "O at 2.02, O at 2.04, O at 2.11, O at 2.14, O at 2.18, O at 2.23 Å"}], "other_minima": [{"uncorrected_energy_over_this_in_hse06_ev": 0.12, "unpaired_electrons": 1}], "unpaired_electrons_tried_in_either_method": [1], "starts": {"HSE06": 4, "r²SCAN": 15}, "largest_force_ev_per_angstrom": 0.016, "relaxed_positions_of_atoms_that_moved_over_0.15_angstrom": {"O3": [0.98, 6.35, 8.46], "O5": [5.28, 5.9, 2.13], "O6": [3.7, 9.34, 3.14], "O8": [6.09, 8.11, 4.28], "O10": [9.05, 4.68, 3.22], "O12": [2.31, 5.23, 6.03], "O14": [3.84, 10.03, 8.91], "O16": [1.23, 1.16, 7.28], "O17": [5.03, 9.23, 6.57], "O18": [3.3, 2.62, 8.39], "O26": [6.59, 11.23, 8.89], "O28": [3.04, 7.33, 1.58], "O29": [5.87, 5.99, 11.13], "O30": [4.53, 3.54, 0.82], "O32": [2.3, 9.97, 1.18], "O33": [3.29, 5.4, 10.87], "O35": [10.23, 7.16, 10.01], "O42": [0.94, 7.96, 0.25], "O43": [2.87, 7.83, 9.98], "O44": [11.27, 4.89, 9.98], "O45": [0.92, 8.63, 2.81], "O46": [5.16, 10.85, 4.36], "O47": [3.67, 7.65, 5.17], "O49": [7.37, 3.22, 1.73], "O50": [4.31, 0.49, 1.55], "O54": [1.32, 5.1, 0.71], "O55": [7.59, 9.5, 6.34], "O57": [4.82, 4.63, 8.93], "O58": [6.06, 7.49, 8.19], "O60": [8.12, 8.32, 11.06], "O61": [3.14, 2.82, 5.91], "O62": [2.27, 3.21, 2.4], "O63": [5.23, 5.42, 5.63], "O64": [3.83, 6.57, 7.6], "O66": [9.48, 5.5, 8.04], "O68": [1.48, 9.09, 8.17], "O70": [1.59, 9.33, 5.68], "O71": [2.25, 2.85, 10.98], "Si78": [2.71, 1.78, 7.13], "Si81": [6.37, 6.37, 0.98], "Si84": [1.82, 8.4, 1.52], "Si87": [2.48, 9.36, 9.44], "Zr92": [5.59, 7.25, 6.23], "Zr94": [1.48, 6.38, 10.79], "Zr95": [3.53, 9.78, 5.32], "Zr97": [4.71, 6.61, 9.62], "Zr98": [10.85, 8.86, 4.31], "Zr100": [4.36, 7.4, 3.27], "Zr102": [3.15, 4.79, 1.56], "Zr103": [4.02, 3.3, 10.36], "Zr106": [4.1, 4.43, 6.98], "Zr108": [5.66, 9.55, 8.43], "Na109": [6.59, 4.51, 3.96]}}]}